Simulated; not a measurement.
{"film": "amorphous In–Ga–Zn oxide (In:Ga:Zn = 1:4:1)", "defect": "two H in an oxygen vacancy", "method": "Plane-wave PAW DFT in VASP 6.6.1, with the potentials In_d, Ga_d_GW, Zn, O and H, at 450 eV, in a periodic amorphous cell of about 72 metal atoms, made self-consistent at the one k-point (¼, ¼, ¼). Each run begins with a rough one in PBEsol, which in a charged cell gives a BRMIX warning, as it starts from neutral atoms. Every run is a single point at a structure that r²SCAN relaxed in our DFT code, in a cell that a learned potential had quenched. A defect's structure is a minimum from a search about one site. It needn't be the lowest there, nor its charge the stable one. The cell has one defect for about 100 O, and a uniform background cancels any charge. Its O are matched to the perfect film's by the least movement, which also names any vacant site, and a distance from the defect is from the nearest of that site and its H. r²SCAN and LAK are meta-GGAs, and HSE06 is a screened hybrid. A hyperfine coupling, as ESR or ENDOR sees it, is between the cell's one unpaired electron and a nucleus, with the atoms at rest, scalar relativity and no spin–orbit coupling. It has an isotropic (Fermi contact) part and a dipolar one, and its principal values include both. The core's polarisation is included for O, and left out for the metals. The nuclear g-factors are 5.586 for ¹H, −0.758 for ¹⁷O, 1.231 for ¹¹⁵In, 1.344 for ⁶⁹Ga and 0.350 for ⁶⁷Zn, from PySCF's table. An atom's spin is that within its own sphere, so the atoms' spins add up to less than one, and H's small sphere holds only about 37% of a neutral H atom's. The spread is the share of the atoms over which the spin lies, by the participation ratio of their spins' sizes. The pattern's standard deviation is that in field of all the ESR lines together, resolved splittings included, from the couplings of all the cell's In, Ga and H, taken as those isotopes, over all directions, at a g of 2 and in a much greater field. It isn't one line's width, and where one nucleus gives most of it, ESR may see separate lines. In, Ga and Zn count as bonded to O within 2.65, 2.35 and 2.5 Å, and to H within 2.45, 2.2 and 2.25, and H to O within 1.3.", "film's_making": "The film is modelled by 8 cubic, periodic and stoichiometric cells of 174 atoms, with no surface and no hydrogen of their own. A learned potential cooled each from a melt, at 10 K/ps from 1,900 to 700 K, at no pressure. r²SCAN relaxed the cells to zero pressure, though a cube keeps a shear stress of about 1 GPa, and aged them: it put a vacancy (neutral, and +2) or a proton at each O, or a hydride beside each metal atom, relaxed, undid that and relaxed again, and kept any form that was over 0.04 eV lower with no O–O or metal–metal bond. A wider search can still find lower ones. A sputtered or ALD film isn't made so, and its structure may differ.", "known_errors": "Such a form is almost never the stable one, and many sites have none. Of about 2,100, 99% lay over the mean of the two neighbouring charges in HSE06, and a neutral H atom by 1.7 to 3.2 eV. In eight small radicals in r²SCAN, each element's largest principal values were on average within 3% of those of PySCF with all electrons. In another, whose spin lies in a p orbital of O, r²SCAN's isotropic part there was 50% too large, and HSE06's 4%. At a Zn with spin in its d shell, the core's term that is left out can exceed the isotropic coupling. In six defects' cells in r²SCAN, four k-points moved the largest isotropic coupling by at most 3%, though in three the gap closed, so a larger cell, which wasn't tried, might not hold the electron so. LAK's and HSE06's values are at r²SCAN's structure, and would differ at their own. No second code has repeated a film.", "lab_check": "Against the largest principal values at ten nuclei, of interstitial Zn in ZnSe, H in CaF₂, muonium in MgO and the radicals ZnH, GaO and InO, HSE06's median miss was 5%, with eight within 30%, which passes our bars of 15% and three quarters. r²SCAN's was 5%, and LAK's 6%. But the only Ga and In among them, in GaO and InO, were 46 and 68% too small in HSE06, 30 and 44% in r²SCAN, and 10 and 12% in LAK. We found no measured coupling of a vacancy, or in a film.", "series": "Hyperfine couplings: pairs of H in oxygen vacancies in amorphous In–Ga–Zn oxide (In:Ga:Zn = 1:4:1)", "cell": {"name": "cell 2, site 164", "atoms_with_no_defect": "In12 Ga48 Zn12 O102", "side_Å": 12.82, "film's_density_g/cm³": 5.53}, "charge": "+1", "hydrogen_is": "H₂", "metals_about_the_vacant_site_in_the_perfect_film": "Ga3", "atoms_within_4_Å_of_the_defect_or_described_below,_by_their_numbers_in_this_cell,_xyz_in_Å": "the vacant site: -0.01 -0.58 0.44; H 173: 0.00 0.00 0.00; H 174: -0.11 0.72 0.26; Ga 13: -0.04 -2.10 -0.64; O 106: -1.15 2.68 0.15; O 80: 1.53 2.04 1.04; Ga 26: 1.11 0.63 2.19; Ga 57: -2.09 1.46 -0.84; O 79: -0.69 0.79 2.60; Zn 60: 0.63 3.15 -0.27; O 167: -1.19 0.78 -2.27; Zn 71: 0.74 0.58 -2.53; O 137: 0.55 -3.23 0.84; Ga 33: 1.90 -2.17 1.73; O 103: -2.94 0.53 0.47; O 169: 2.69 -0.39 1.36; Ga 52: -2.33 -0.02 2.18; O 154: 1.04 -1.26 3.19; O 144: -1.77 -2.51 -1.10; O 88: -2.55 -1.86 1.69; O 155: 2.40 -0.53 -2.02; O 141: 1.40 2.50 -2.01; O 84: 0.99 -3.07 -1.85; Ga 34: 3.45 -0.62 -0.42; Ga 14: -1.89 3.56 1.58; O 105: 2.98 -2.61 0.16; Ga 56: -3.24 -2.45 0.03; In 10: -0.66 -4.66 1.96; Ga 30: 3.72 -0.50 -3.35; Zn 65: -1.74 -4.46 -1.40", "electrons": "one more than O²⁻, OH⁻, H⁻ and H₂ need", "energy_over_the_mean_of_the_two_neighbouring_charges'_forms_in_HSE06_in_dft,_which_is_positive_if_this_form_is_never_the_stable_one_eV": 1.66, "spin's_spread": {"r²SCAN": 0.023, "LAK": 0.023, "HSE06": 0.021}, "atom_with_the_most_spin_in_its_sphere": {"r²SCAN": "Ga 13", "LAK": "Ga 13", "HSE06": "Ga 13"}, "nuclei,_which_are_any_H_and_the_atoms_with_the_most_spin_or_contact_density": [{"nucleus": "¹H of atom 174", "neighbours_(and_how_many_O_each_metal_has)": "no metal; nearest O at 2.22 and 2.25 Å; H at 0.771 Å", "spin_in_s,_p_and_d": {"r²SCAN": "0.066 -0.001 0.000", "LAK": "0.066 -0.001 0.000", "HSE06": "0.064 -0.001 0.000"}, "isotropic_coupling_MHz": {"r²SCAN": 268, "LAK": 268, "HSE06": 257}, "principal_values_MHz": {"r²SCAN": [266, 267, 270], "LAK": [267, 268, 270], "HSE06": [255, 257, 260]}}, {"nucleus": "¹H of atom 173", "neighbours_(and_how_many_O_each_metal_has)": "Ga at 2.20 Å (3 O); nearest O at 2.68 and 2.76 Å; H at 0.771 Å", "spin_in_s,_p_and_d": {"r²SCAN": "-0.011 0.012 0.000", "LAK": "-0.013 0.012 0.000", "HSE06": "-0.012 0.012 0.000"}, "isotropic_coupling_MHz": {"r²SCAN": -49.0, "LAK": -54.0, "HSE06": -50.0}, "principal_values_MHz": {"r²SCAN": [-1.9, -72.3, -72.7], "LAK": [-6.0, -77.7, -78.3], "HSE06": [-2.9, -73.3, -73.8]}}, {"nucleus": "⁶⁹Ga of atom 13", "neighbours": "O at 1.83, 1.86 and 1.96 Å; H at 2.20 Å; nearest metal Ga at 3.01 Å", "from_the_defect_Å": 1.87, "in_the_perfect_film": "O at 1.82, 1.83, 1.84 and 1.94 Å; nearest metal Ga at 2.96 Å", "moved_from_there_Å": 0.16, "spin_in_s,_p_and_d": {"r²SCAN": "0.175 0.134 0.000", "LAK": "0.181 0.134 -0.002", "HSE06": "0.182 0.135 0.003"}, "isotropic_coupling_MHz": {"r²SCAN": 3440, "LAK": 3621, "HSE06": 3538}, "principal_values_MHz": {"r²SCAN": [3358, 3359, 3602], "LAK": [3534, 3535, 3795], "HSE06": [3453, 3454, 3706]}}, {"nucleus": "¹⁷O of atom 144", "neighbours_(and_how_many_O_each_metal_has)": "Ga at 1.83 Å (3 O), Ga at 1.86 Å (4 O), Zn at 1.98 Å (4 O)", "from_the_defect_Å": 3.03, "in_the_perfect_film": "Ga at 1.82 Å (4 O), Ga at 1.88 Å (4 O), Zn at 1.98 Å (4 O)", "moved_from_there_Å": 0.03, "spin_in_s,_p_and_d": {"r²SCAN": "0.007 0.051 0.000", "LAK": "0.007 0.056 0.000", "HSE06": "0.007 0.050 0.000"}, "isotropic_coupling_MHz": {"r²SCAN": -59.5, "LAK": -61.9, "HSE06": -58.7}, "principal_values_MHz": {"r²SCAN": [-48.1, -49.1, -81.4], "LAK": [-50.8, -51.3, -83.6], "HSE06": [-47.4, -48.3, -80.4]}}, {"nucleus": "¹⁷O of atom 137", "neighbours_(and_how_many_O_each_metal_has)": "Ga at 1.93 Å (5 O), Ga at 1.96 Å (3 O), In at 2.19 Å (5 O)", "from_the_defect_Å": 2.74, "in_the_perfect_film": "Ga at 1.94 Å (4 O), Ga at 1.96 Å (5 O), In at 2.20 Å (5 O), Ga at 2.28 Å (6 O)", "moved_from_there_Å": 0.12, "spin_in_s,_p_and_d": {"r²SCAN": "0.007 0.047 0.000", "LAK": "0.007 0.052 0.000", "HSE06": "0.008 0.047 0.000"}, "isotropic_coupling_MHz": {"r²SCAN": -68.9, "LAK": -68.9, "HSE06": -70.3}, "principal_values_MHz": {"r²SCAN": [-59.1, -59.4, -88.3], "LAK": [-58.9, -59.3, -88.5], "HSE06": [-60.1, -60.5, -90.2]}}, {"nucleus": "¹¹⁵In of atom 10", "neighbours": "O at 2.03, 2.09, 2.10, 2.19 and 2.28 Å; nearest metal Zn at 3.12 Å", "from_the_defect_Å": 4.41, "in_the_perfect_film": "O at 2.03, 2.09, 2.10, 2.20 and 2.27 Å; nearest metal Zn at 3.12 Å", "moved_from_there_Å": 0.06, "spin_in_s,_p_and_d": {"r²SCAN": "0.003 0.002 0.001", "LAK": "0.003 0.002 0.001", "HSE06": "0.003 0.002 0.001"}, "isotropic_coupling_MHz": {"r²SCAN": 104, "LAK": 79, "HSE06": 85}, "principal_values_MHz": {"r²SCAN": [101, 102, 110], "LAK": [76, 77, 85], "HSE06": [82, 83, 91]}}, {"nucleus": "⁶⁹Ga of atom 30", "neighbours": "O at 1.85, 1.88, 1.89 and 1.96 Å; nearest metal Ga at 2.93 Å", "from_the_defect_Å": 5.03, "in_the_perfect_film": "O at 1.85, 1.87, 1.88 and 1.95 Å; nearest metal Ga at 2.93 Å", "moved_from_there_Å": 0.04, "spin_in_s,_p_and_d": {"r²SCAN": "0.003 0.002 0.000", "LAK": "0.003 0.002 0.000", "HSE06": "0.003 0.002 0.000"}, "isotropic_coupling_MHz": {"r²SCAN": 58.7, "LAK": 52.8, "HSE06": 49.4}, "principal_values_MHz": {"r²SCAN": [57.3, 57.5, 61.3], "LAK": [51.3, 51.4, 55.8], "HSE06": [48.1, 48.3, 51.9]}}, {"nucleus": "⁶⁷Zn of atom 65", "neighbours": "O at 1.92, 1.98, 2.02 and 2.04 Å; nearest metal Ga at 2.89 Å", "from_the_defect_Å": 4.64, "in_the_perfect_film": "O at 1.91, 1.98, 2.01 and 2.04 Å; nearest metal Ga at 2.84 Å", "moved_from_there_Å": 0.04, "spin_in_s,_p_and_d": {"r²SCAN": "0.002 0.001 0.001", "LAK": "0.002 0.001 0.001", "HSE06": "0.002 0.001 0.001"}, "isotropic_coupling_MHz": {"r²SCAN": 10.6, "LAK": 9.5, "HSE06": 8.2}, "principal_values_MHz": {"r²SCAN": [10.1, 10.5, 11.3], "LAK": [8.9, 9.3, 10.3], "HSE06": [7.8, 8.0, 8.8]}}], "ESR_pattern's_standard_deviation_mT": {"whole": {"r²SCAN": 138.1, "LAK": 145.1, "HSE06": 141.8}, "without_the_nucleus_that_adds_most": {"r²SCAN": 13.0, "LAK": 10.3, "HSE06": 10.6}}, "run_times": ["r²SCAN single point with spin, and hyperfine couplings, in VASP (175 atoms): 2,258 s on 16 vCPUs (AMD EPYC).", "LAK single point with spin, and hyperfine couplings, in VASP (175 atoms): 3,279 s on 16 vCPUs (AMD EPYC).", "HSE06 single point with spin, and hyperfine couplings, in VASP (175 atoms): 3,599 s on 32 vCPUs (AMD EPYC)."]}